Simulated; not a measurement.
{"formula": "LiAsF6", "space_group": "R-3", "property": "point defect", "of": {"defect": "Mg on Li's site"}, "method": {"name": "r²SCAN supercell at one k-point, searched from several starting structures in PBEsol, corrected for its size, and set against HSE06's band edges", "program": "VASP 6.6.1, with our DFT code for the band edges and the permittivity, and pydefect 0.10.1 for the correction"}, "notes": ["Charges from +1 to −3 were calculated, in a supercell of 64 atoms whose images lie 9.9 Å apart. There, at one mean-value k-point, away from Γ, VASP relaxed 19 defect structures with PBEsol, and then, with r²SCAN, the best at each charge that the defect held. A relaxation stops, often at its first step in the second functional, once it is predicted to gain under 4 meV more in the first or 8 meV in the second, and that gain is counted. One that runs out of steps may have up to 50 meV left. The size correction (after Kumagai and Oba) uses a static permittivity of 4.9 to 5.4 by axis.", "This Mg has its usual valence at a charge of +1, so at −3 the last electrons may be trapped on the host's atoms beside it. Only the nearest neighbours are listed, so longer bonds may be left out. HSE06 often makes so wide a gap too narrow, by a few tenths of an eV or, in the widest, by over 2 eV, so levels may lie further from one edge or both than is given, and one just inside the true gap may be missed. The edges' error also passes into the formation energies of charged states, and of those with a shallow or localised carrier.", "The remaining notes are on the crystal's structure and ground state.", "The gap of a halide in r²SCAN is typically 25 to 35% too narrow, by our tests."], "caution": "Some of these results are doubtful; see the notes after them.", "values": {"host_band_gap_eV": 8.38, "stable_charges": [1, 0], "further_charges_may_be_stable": true, "transition_levels": [{"charges": "+1/0", "above_valence_band_eV": null, "below_conduction_band_eV": null}], "formation_energy_with_fermi_level_at_valence_band_top_eV": {"+1": -4.53, "0": null}, "formation_energy_with_fermi_level_in_mid_gap_eV": -0.34, "growth_for_these_energies": {"favours_the_defect": "most", "chemical_potentials_from_elements_at_0_K_eV": {"Mg": -6.91, "Li": -4.73}, "in_equilibrium_with": ["solid AsF₃ from the Materials Project", "solid MgF₂ from the Materials Project", "solid Mg(AsF₆)₂ (structure by analogy)"]}, "unpaired_electrons": {"+1": 0, "0": 1}}, "structure": {"cell": {"a": 4.943, "c": 13.069}, "sites": [["Li", "3a", 0, 0, 0], ["As", "3b", 0, 0, 0.5], ["F", "18f", 0.0289, 0.4009, 0.2435]], "relaxed_in": "r²SCAN", "starting_structure": "a calculated one from the Materials Project"}, "ground_state": {"method": "r²SCAN", "program": "our DFT code", "energy_above_hull_meV_per_atom": 0, "magnetic_order": "none"}, "repeats": [{"of": "the study of a defect", "report": ["Where the record gives no value, any figure that this repeat has for it isn't a value either.", "With r²SCAN, our DFT code recomputed the charge states that are stable or nearly so, on VASP's structures, with its own PAW files and elemental energies. The conditions of growth, the permittivity and HSE06's shift of the band edges weren't recomputed. Our DFT code's orbitals weren't examined, so VASP's runs decide which states count, and which of them move with a band edge. VASP's values are in brackets. Counting from the valence-band top, it has (+1/0) at 5.47 eV (5.42 eV); (0/−3) unsettled at 7.84 eV (unsettled at 7.74 eV). The defect's formation energy in mid-gap is −0.29 eV (−0.34 eV), and its emission peaks at 3.18 eV (3.18 eV). The band is 0.99 eV wide (0.98 eV) at 300 K, but that keeps the phonons' energy from VASP's forces. The light is that of the transition that was picked from VASP's levels, and its relaxation is 2.29 eV (2.23 eV).", "The light's figures are only for information in both codes.", "The repeat doesn't remove any doubt that the notes give."], "run_times": {"this_calculation": ["Our DFT code, r²SCAN single point, 6 runs (64 atoms, 1 k-point): from 15 s (charged cell) to 32 s (spin-polarised, charged cell) on 4 vCPUs (Intel Xeon), summing to 2.1 min.", "pydefect, finite-size charge corrections, 5 runs: 2 s each on 4 vCPUs (AMD EPYC), summing to 10 s.", "Our DFT code, r²SCAN single point with band energies, 2 runs (8 atoms, 6×6×6 k-mesh): 11 s (bands at 18 k-points) and 11 s (bands at 26 k-points) on 4 vCPUs (Intel Xeon).", "Together these used 11 vCPU-minutes."]}}], "notes_on_the_results": {"notes": ["Aligned by the mean electrostatic potential, HSE06's valence-band top lies 1.18 eV below r²SCAN's, and its conduction-band bottom 0.56 eV above r²SCAN's, whose gap is 6.64 eV with the supercell's settings. Unless it is said below, a deep level stays put while those edges move, so its depth changes by that edge's shift.", "The charges' crossing (+1/−3) lies 7.16 eV above the valence-band top.", "At a charge of +1, it has 6 F at 2.00 Å, where Li had 6 F at 2.02 Å. At a charge of −3, it has 6 F at 1.81 to 2.08 Å, where Li had 6 F at 2.02 Å. At a charge of 0 the defect has the localised electron. 33% of its orbital is on one As, with 64% in all on six F nearby. The As's 6 bonds to F, of 1.73 to 1.79 Å, lengthen by between 0.10 and 0.21 Å.", "The following capture's numbers are only for information, and aren't settled, since the energy of one of its two charges isn't. At a charge of 0 the defect can capture a hole from the valence-band top, which frees 5.42 eV. The atoms then move, by 2.0 amu^½ Å in mass-weighted distance, and give 2.23 eV to phonons, so the emission peaks at 3.18 eV. Of that relaxation, 0.53 eV is the correction for the cell's size, mostly for the ions' polarisation beyond it. The motion and its forces are only those within the cell. By the forces that set off that motion, the phonons' mean energy is 67 meV, and so the Huang–Rhys factor is 33. That makes the band 0.91 eV wide at half its height in the cold, and 0.98 eV at 300 K. The two states' parabolas cross 1.1 eV up, which is the classical barrier to capture without light. Any error in HSE06's gap passes into these energies.", "At a charge of 0 the electron is loosely trapped. In our tests such ones came out up to 1.1 eV deeper than in HSE06, so that charge's energy and levels aren't settled. Whether a charge more negative than 0 is stable isn't known, since that turns on an energy that this method can't give.", "These numbers aren't settled, and are only for information. With the Fermi level at the valence-band top, the formation energy came out at 0.89 eV at a charge of 0, 8.98 eV at −1, 16.59 eV at −2 and 24.11 eV at −3. A localised carrier's energy is from an orbital of the distorted cell without it, and moves with its band edge from r²SCAN to HSE06. Counted from the valence-band top, the runs put the level (+1/0) at 5.42 eV and the level (0/−3) at 7.74 eV.", "F₂ is taken as no richer than at 1000 K and 1 bar, and all else is at 0 K. With the Fermi level less than 4.53 eV above the valence-band top its energy is below zero, so it would form until it had pushed the Fermi level back."], "on_the_method": {"known_error": "Twenty donors' levels were 0.15 eV from measured ones on average, but the seven deeper than 0.1 eV were 0.4 off and the worst 1.4; formation energies were 0.5 eV off for Schottky and Frenkel pairs, nearly all in halides, and a like calculation of neutral oxygen vacancies was 0.8 eV off."}}, "run_times": {"this_property": ["Our DFT code, r²SCAN single point (8 atoms, 100 k-points): 5 s on 4 vCPUs (Intel Xeon).", "Our DFT code, HSE06 single point with band energies (8 atoms, 4×4×4 k-mesh, bands at 2 k-points): 12 s on 16 vCPUs (Intel Xeon).", "Our DFT code, r²SCAN single point with band energies (8 atoms, 6×6×6 k-mesh, bands at 4 k-points): 7 s on 4 vCPUs (Intel Xeon).", "Our DFT code, r²SCAN DFPT Γ-point phonons, permittivity and Born charges with their ground state (8 atoms, 100 k-points, further k-points of its own for the field's response): 9 s on 16 vCPUs (AMD EPYC).", "pydefect, finite-size charge corrections, 25 runs: 2 to 3 s each on 4 vCPUs, summing to 57 s.", "Its runs, timed or not, include those on the perfect crystal, and any on an element, but not those behind its hull of competing phases."]}}